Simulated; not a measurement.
{"formula": "WP2", "space_group": "C2/m", "property": "electric field gradients and quadrupole couplings", "method": {"name": "r²SCAN", "program": "dft", "known_error": "In our tests on 74 crystals, 83 quadrupole couplings of various elements lay typically 10% from the measured ones, and within 25% four times in five, though small ones can be far off."}, "notes": ["The gradients are for atoms at rest. Vzz is the tensor's principal value of largest size. A site's number counts its element's sites in the structure's order.", "Spin–orbit coupling is left out, which can move the gradients at and beside W. In our tests it moved some heavy elements' by next to nothing, and Bi's in Bi₂Se₃ by over half.", "We haven't compared a gradient at W with measurement, so the known error doesn't cover it.", "The remaining notes are on the crystal's structure and ground state.", "A real form can lie above another if it is made at high pressure or temperature. DFT can also misrank two forms, as r²SCAN puts rutile above anatase, and hcp Co above bcc."], "caution": "Some of these results are doubtful; see the notes after them.", "structure": {"cell": {"a": 8.483, "b": 3.19, "c": 7.476, "beta": 119.28}, "sites": [["W", "4i", 0.158, 0, 0.2067], ["P", "4i", 0.1385, 0, 0.5252], ["P", "4i", 0.4, 0, 0.0991]], "relaxed_in": "r²SCAN", "starting_structure": "a measured one from the Crystallography Open Database"}, "values": {"sites": {"W": {"Vzz_1e21_V_per_m2": 17.8, "asymmetry": 0.31}, "P1": {"Vzz_1e21_V_per_m2": -6.02, "asymmetry": 0.65, "Vzz_axis": "at 84° to its shortest bond (to P)"}, "P2": {"Vzz_1e21_V_per_m2": -2.3, "asymmetry": 0.66, "Vzz_axis": "towards a neighbouring W"}}}, "ground_state": {"method": "r²SCAN", "program": "dft", "energy_above_hull_meV_per_atom": 36, "magnetic_order": "none"}, "notes_on_the_results": {"notes": ["By Löwdin's projections, P1's p orbital along the axis of Vzz holds 1.28 electrons, and the two across it 1.07 each on average; P2's p orbital along the axis of Vzz holds 1.20 electrons, and the two across it 1.14 each on average. These counts move charge from anions to cations, so they compare only between sites with like neighbours, and to about 0.03 electron. In our tests such counts followed large changes of a gradient, but not always those of about 10%.", "At W, a coarser mesh of k-points may change the gradient by up to a quarter, or by 0.04 × 10²¹ V/m² where it is small.", "The remaining notes are on the crystal's structure and ground state.", "The crystal lies 36 meV per atom above another structure of this formula, one from our own calculations in space group P-6m2."]}, "run_times": {"this_property": ["r²SCAN single point with electric field gradients, 2 runs (6 atoms): 9 s (2,400 k-points) and 15 s (4,800 k-points) on 16 vCPUs (AMD EPYC).", "r²SCAN single point (6 atoms, 1,080 k-points): 19 s on 4 vCPUs (AMD EPYC).", "Together these used 7.7 vCPU-minutes."]}}